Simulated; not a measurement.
{"formula": "ScTiS3", "space_group": "C2/m", "property": "band gap", "method": {"name": "HSE06, without phonons or spin–orbit coupling", "program": "dft", "known_error": "In our tests on 44 magnetic insulators of 3d metals, HSE06 missed the measured gap, mostly an edge of absorption, by 0.7 eV on average, and was usually too wide."}, "notes": ["Whether the gap is direct is judged in the zone of the magnetic cell, which is twice as large as the crystal's primitive cell and folds its bands.", "HSE06 can hold up moments and open a false gap in a compound that is really a metal, as many with one d electron or a mixed valence are.", "The remaining notes are on the crystal's structure and ground state.", "Without a U, r²SCAN can turn an insulating sulfide or selenide with moments into a metal, as r²SCAN did GaV₄S₈ in our tests, though most such metals had no gap in HSE06 either.", "r²SCAN can give a metal moments that are too large, or that the real one lacks, and can choose the wrong order."], "caution": "Some of these results are doubtful; see the notes after them.", "structure": {"cell": {"a": 6.161, "b": 10.901, "c": 6.162, "beta": 108.99}, "sites": [["Sc", "4g", 0, 0.1638, 0], ["Ti", "4h", 0, 0.3449, 0.5], ["S", "4i", 0.2615, 0, 0.2535], ["S", "8j", 0.2447, 0.1761, 0.7372]], "relaxed_in": "r²SCAN", "starting_structure": "a calculated one from the Alexandria database"}, "values": {"band_gap_eV": 1.04, "gap_type": "indirect", "least_direct_gap_eV": 1.16, "sizes_of_the_largest_moments_within_atomic_spheres_μB": {"Ti": 0.75}}, "ground_state": {"method": "r²SCAN", "program": "dft", "energy_above_hull_meV_per_atom": 70, "band_gap_eV": 0.0, "magnetic_order": "antiferromagnetic"}, "notes_on_the_results": {"notes": ["HSE06's state is the lower of two that were found with the d or f orbitals filled differently, by 2 meV per atom.", "The structure was relaxed as a metal's, since r²SCAN leaves it no gap."]}, "run_times": {"this_property": ["HSE06 single point with band energies (20 atoms, 45 k-points, bands at 9 k-points, spin-polarised): 2.0 min on 16 vCPUs (AMD EPYC).", "HSE06 single point with band energies, 2 runs (20 atoms, 45 k-points, spin-polarised): 72 s (bands at 7 k-points) and 88 s (bands at 9 k-points) on 32 vCPUs (AMD EPYC).", "PBEsol+U single point, 2 runs (20 atoms, 9 k-points, spin-polarised): 12 to 14 s each on 4 vCPUs (AMD EPYC).", "PBEsol+U search for the lowest filling of the orbitals (20 atoms, 9 k-points, spin-polarised, light settings): 2.1 min on 4 vCPUs (AMD EPYC).", "Together these used 2.1 vCPU-hours."]}}